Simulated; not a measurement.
{"formula": "Sr2MgCu2", "space_group": "Immm", "property": "Bader charges", "method": {"name": "r²SCAN, with Bader's analysis of the density", "program": "our DFT code", "known_error": "In our tests on over 100 crystals, our DFT code's and VASP's mean charges of an element differed by 0.01 e in the median, and by about 0.3 e at most, in perchlorates, where our DFT code's match a calculation with all the electrons."}, "notes": ["A Bader charge is not an oxidation state: in a salt it's usually smaller, and in an alloy it also counts how the atoms share the space.", "Our own script averages the atoms' charges, and gives any maximum of the density on a bond between two like atoms of a non-metal or metalloid to those atoms.", "Electrons between the atoms, as in an electride, count as an atom's unless the density has a maximum there."], "caution": "The crystal's structure or ground state is in some doubt; see the notes after the results.", "values": {"mean_charges_e": {"Sr": 1.21, "Mg": 0.54, "Cu": -1.48}, "mean_basin_volumes_Å3": {"Sr": 22.4, "Mg": 20.7, "Cu": 33.6}}, "structure": {"cell": {"a": 4.429, "b": 6.276, "c": 9.54}, "sites": [["Sr", "4i", 0, 0, 0.2965], ["Mg", "2b", 0, 0.5, 0.5], ["Cu", "4g", 0, 0.2981, 0]], "relaxed_in": "r²SCAN", "starting_structure": "a calculated one from the Alexandria database"}, "ground_state": {"method": "r²SCAN", "program": "our DFT code", "energy_above_hull_meV_per_atom": 69, "magnetic_order": "ferromagnetic", "kind_of_order_is_decided_in_this_method": false}, "notes_on_the_results": {"notes": ["The remaining notes are on the crystal's structure and ground state.", "The magnetic order is undecided, since no order with opposed spins was tried. DFT often gives a metal weak moments that the real one lacks, so this one's may not be real."]}, "run_times": {"this_property": ["Our DFT code, r²SCAN single point with Bader charges (5 atoms, 768 k-points, spin-polarised): 1.7 min on 4 vCPUs (AMD EPYC)."]}}